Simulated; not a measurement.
{"formula": "MgB4", "space_group": "Pnma", "property": "point defect", "of": {"defect": "B vacancy", "site": ["B", "8d", 0.1328, 0.0581, 0.4372]}, "method": {"name": "HSE06 supercell at one k-point, with the atoms held where r²SCAN left them after a search in PBEsol, and corrected for its size", "program": "VASP 6.6.1, with our DFT code for the band gap and the permittivities, our DFT code for the step to the valence-band top, and pydefect 0.10.1 for the correction", "known_error": "This sort of defect wasn't checked systematically, but donors' levels deeper than 0.1 eV were 0.3 eV from measured ones on average, and anion vacancies' 0.5 eV. Any check of this hybrid's levels against measurement, here or in the notes, used r²SCAN's step from the supercell's highest filled level to the valence-band top. None was repeated with the hybrid's own step, which is used here. That step is calculated in our DFT code, and is taken to be the same in VASP."}, "caution": "Some of these results are doubtful; see the notes after them.", "structure": {"cell": {"a": 5.483, "b": 4.38, "c": 7.398}, "sites": [["Mg", "4c", 0.043, 0.25, 0.1386], ["B", "4c", 0.0521, 0.25, 0.6478], ["B", "4c", 0.2214, 0.25, 0.8477], ["B", "8d", 0.1328, 0.0581, 0.4372]], "relaxed_in": "r²SCAN", "starting_structure": "a measured one from the Crystallography Open Database"}, "values": {"host_band_gap_eV": 0.67, "stable_charges": [0, -1, -2, -3], "further_charges_may_be_stable": true, "transition_levels": [{"charges": "0/-1", "above_valence_band_eV": null, "below_conduction_band_eV": null}, {"charges": "-1/-2", "above_valence_band_eV": 0.31, "below_conduction_band_eV": 0.36}, {"charges": "-2/-3", "above_valence_band_eV": 0.63, "below_conduction_band_eV": 0.04}]}, "ground_state": {"method": "r²SCAN", "program": "our DFT code", "energy_above_hull_meV_per_atom": 0, "magnetic_order": "none"}, "notes_on_the_results": {"notes": ["Charges from +3 to −3 were calculated, in a supercell of 120 atoms whose images lie 10.2 Å apart. There, at one k-point, VASP relaxed 19 defect structures with PBEsol, and then, with r²SCAN, the best at each charge that the defect held. A relaxation stops, often at its first step in the second functional, once it is predicted to gain under 4 meV more in the first or 8 meV in the second, and that gain is counted. One that runs out of steps may have up to 50 meV left. The size correction (after Kumagai and Oba) uses a static permittivity of 11 to 37 by axis. Of three sites it is on the one that is lowest at a charge of +1, by 0.42 and 0.52 eV in PBEsol. Its other charges were started only there, and on another site its levels may differ.", "VASP then ran HSE06 on three of the defect's structures and on the perfect cell, with the atoms held. Those are the states that were stable in r²SCAN or might become so, and the hybrid hasn't tested any other charge. The valence-band top is the perfect cell's highest level, moved by HSE06's own step from its k-point to the true top, and the gap of 0.7 eV is HSE06's by our DFT code. The step from the perfect cell's highest filled level to the valence-band top is 0.87 eV, by two HSE06 runs in our DFT code on r²SCAN's structures: the perfect supercell at its one k-point, and the crystal's own cell on a k-mesh. Having only one k-point shifts that level, usually downwards through the exact exchange, and counting the step from it cancels that error.", "As the Fermi level rises through the gap, the defect's charge goes from 0 to −1, then −2, then −3. (0/−1) isn't settled: at a charge of 0, its hole might trap itself in so polar a crystal, and no distortion that would trap it was calculated. (−1/−2) lies 0.31 eV above the valence-band top and 0.36 eV below the conduction-band bottom. (−2/−3) lies 0.63 eV above the valence-band top and 0.04 eV below the conduction-band bottom. It isn't known whether the defect can turn positive.", "Counting from the valence-band top, the study from r²SCAN's energies, in the same gap, has (0/−1) not settled; (−1/−2) at 0.40 eV.", "At a charge of −1, its 5 nearest B (at first 1.68 to 1.82 Å away) move by under 0.05 Å on average. At a charge of −2, with one unpaired electron and 35% of the atoms' spin on one B, its 5 nearest B (at first 1.68 to 1.82 Å away) move by under 0.05 Å on average. At a charge of −3, its 5 nearest B (at first 1.68 to 1.82 Å away) move by under 0.05 Å on average.", "So near the conduction-band bottom, and at so high a charge, (−2/−3) may not lie in the gap at all, given the error of the correction for the cell's size.", "The level (−2/−3) lies so near the conduction-band bottom that the charge −3 may not be stable.", "The remaining notes are on the crystal's structure and ground state.", "In r²SCAN, a gap as narrow as this crystal's is often half the real one, or less."]}, "run_times": {"this_property": ["Our DFT code, r²SCAN single point (20 atoms, 48 k-points): 4 s on 4 vCPUs (AMD EPYC).", "Our DFT code, HSE06 single point with band energies (20 atoms, 108 k-points, bands at 3 k-points): 43 s on 16 vCPUs (AMD EPYC).", "Our DFT code, r²SCAN single point with band energies (20 atoms, 96 k-points, bands at 4 k-points): 9 s on 4 vCPUs (Intel Xeon).", "Our DFT code, r²SCAN DFPT Γ-point phonons, permittivity and Born charges with their ground state (20 atoms, 120 k-points, 1,568-point k-mesh for the field's response in a reduced basis): 3.5 min on 16 vCPUs (AMD EPYC).", "pydefect, finite-size charge corrections, 23 runs: 1 to 3 s each on 4 vCPUs, summing to 46 s.", "Its runs, timed or not, include those on the perfect crystal, and the semilocal search for the defect's structures."]}}